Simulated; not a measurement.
{"formula": "Ba7SrTi8O24", "space_group": "I4mm", "property": "large polarons", "method": {"name": "r²SCAN, by Fröhlich's model and Feynman's solution of it, from the band masses, the Born charges and the vibrations at Γ", "program": "dft", "known_error": "In our tests on six simple semiconductors and halides, the electrons' coupling lay within 20% of the value that follows from measurements in five (listed by Devreese, arXiv:cond-mat/0004497) and was half of it in CuCl (whose measured phonon we took from memory), and holes, edges of d or f bands and compounds of Pb, Bi or Po weren't tested."}, "notes": ["But for a few atoms, the crystal's cell is nearly 8 copies of a smaller one. The smaller cell's bands and phonon branches are folded into this one's zone, so a gap may be direct, or a state or mode lie at Γ, only by that folding.", "The remaining notes are on the crystal's structure and ground state.", "The gap in r²SCAN is typically 20 to 30% too narrow, by our tests."], "caution": "Some of these results are doubtful; see the notes after them.", "structure": {"cell": {"a": 7.928, "c": 16.353}, "sites": [["Ba", "2a", 0, 0, 0], ["Ba", "2a", 0, 0, 0.2486], ["Ba", "2a", 0, 0, 0.4981], ["Ba", "4b", 0, 0.5, 0.2488], ["Ba", "4b", 0, 0.5, 0.499], ["Sr", "2a", 0, 0, 0.7528], ["Ti", "8c", 0.2482, 0.2482, 0.6292], ["Ti", "8c", 0.2489, 0.2489, 0.8774], ["O", "8c", 0.2455, 0.2455, 0.7406], ["O", "8c", 0.2494, 0.2494, 0.9894], ["O", "8d", 0.2466, 0, 0.8671], ["O", "8d", 0.2481, 0, 0.6189], ["O", "8d", 0.251, 0, 0.1201], ["O", "8d", 0.2511, 0, 0.3679]], "relaxed_in": "r²SCAN", "starting_structure": "an ordered model of a disordered alloy, made by putting other elements into a structure from the Materials Project or the Crystallography Open Database and relaxing it with the learned potential PET-OMat"}, "values": {"electron_frohlich_coupling": null, "electron_polaron_binding_meV": null, "electron_polaron_mass_m_e": null, "hole_frohlich_coupling": null, "hole_polaron_binding_meV": null, "hole_polaron_mass_m_e": null, "mean_longitudinal_polar_phonon_meV": null}, "ground_state": {"method": "r²SCAN", "program": "dft", "energy_above_hull_meV_per_atom": 4, "magnetic_order": "none"}, "notes_on_the_results": {"notes": ["A vibration at Γ is imaginary, at 118i cm⁻¹, so the crystal would distort. That vibration's kinetic energy is 55% O and 45% Ti. The model can't be solved with that vibration. ε∞, which doesn't depend on the vibrations, is 5.46."]}, "run_times": {"this_property": ["r²SCAN DFPT Γ-point phonons, permittivity and Born charges with their ground state (40 atoms, 32 k-points, 32-point k-mesh for the density and further k-points of its own for the field's response): 7.0 min on 16 vCPUs (AMD EPYC).", "r²SCAN single point with band energies (40 atoms, 16 k-points, bands at 49 k-points): 33 s on 16 vCPUs (Intel Xeon).", "r²SCAN single point with band energies (40 atoms, 16 k-points, bands at 1 k-point): 18 s on 4 vCPUs (AMD EPYC).", "Together these used 2.0 vCPU-hours."]}}